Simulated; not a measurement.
{"formula": "CoCl2", "space_group": "R-3m", "property": "relaxed structure and ground state", "method": {"name": "MS2", "program": "VASP 6.6.1", "in_general": "The crystal is relaxed with density functional theory in VASP, a plane-wave PAW code, using MS2, a meta-GGA functional, with spin. DFT starts from a learned potential's guess (PET-MAD or PET-OMat) where that lies near the starting structure, and from the starting structure too where the guess goes far. A few collinear magnetic orders are tried wherever a moment survives, and the relaxation keeps the starting symmetry unless such an order lowers it. All this is at 0 K, for perfectly ordered crystals, without zero-point energy, spin–orbit coupling, a Hubbard U or long-range dispersion forces. VASP gives the energies, forces and stresses, and our own optimiser moves the atoms and the cell, with the stress corrected for the finite cutoff. In our tests, runs on one structure settled in states up to 0.17 eV per atom apart, and volumes were up to 8% too small."}, "caution": "Some of these results are doubtful; see the notes after them.", "values": {"volume_Å3_per_atom": 22.49, "density_g_per_cm3": 3.19, "formation_energy_eV_per_atom": -0.919, "band_gap_eV": 1.92, "least_direct_gap_eV": 2.2, "magnetic_order": "ferromagnetic", "net_spin_moment_μB_per_formula_unit": 3.0, "largest_atomic_spin_moment_μB": 2.6}, "structure": {"cell": {"a": 3.56, "c": 18.444}, "sites": [["Co", "3a", 0, 0, 0], ["Cl", "6c", 0, 0, 0.2621]], "relaxed_in": "MS2", "starting_structure": "a measured one from the Crystallography Open Database", "before_relaxation": {"space_group": "R-3m", "cell": {"a": 3.543, "c": 17.431}, "sites": [["Co", "3a", 0, 0, 0], ["Cl", "6c", 0, 0, 0.25]]}}, "measured": ["Measured at an unlisted temperature: a = 3.543 Å and c = 17.431 Å (Zeitschrift für Kristallographie 88, 136, 1934; COD 1011293). Cells that old were often given in kX units, and so may be 0.2% too short. The relaxed volume is 6.8% larger. In the measured cell, the relaxed fractional coordinates put every atom within 0.22 Å of its measured place."], "notes_on_the_results": {"notes": ["Relaxed CoCl₂: space group R-3m, 3 atoms in the primitive cell, 22.49 Å³ per atom, 3.19 g/cm³", "Neighbours: Co has 6 Cl at 2.44 Å [CoCl₆ octahedron, angles 86 to 94°]. Cl has 3 Co at 2.44 Å. The shortest Co–Co distance is 3.56 Å.", "The strongest bonds, judged by their lengths, form layers, and the shortest contact between those is Cl–Cl at 4.08 Å.", "DFT ends in this structure both from the starting structure and from a learned potential's guess.", "Formation energy: −0.919 eV per atom, from ferromagnetic fcc Co (space group Fm-3m, not its usual form) and Cl₂ molecules.", "Magnetism: undecided, since the lowest states are too close to rank with confidence. One has opposed spins and no net moment, and the results here are for another, which is ferromagnetic, with a net moment of 3.00 μB per formula unit (μ₀M = 0.518 T). The moments within atomic spheres, whose radii are about 0.4 of each atom's shortest bond and so grow with it, are Co 2.60, Cl 0.13 μB.", "No state is clearly lower than this one, of those found from ten collinear starts. On the structure relaxed from parallel spins, rougher runs with fewer k-points give the states these energies in meV per Co, by the share of Co–Co pairs that are opposed: none at 3.56 Å and all at 6.50 Å, −0.8; none at 3.56 Å and half at 6.50 Å, −0.6; parallel, 0; 1/3 at 3.56 Å and 2/3 at 6.50 Å, +0.5. With each relaxed and with the full k-points, the best other state lies 0.6 meV per Co lower. That is within these runs' error, and here parallel spins are shown. The list leaves out further states, from +1.0 up.", "Band gap (MS2): 1.92 eV, from the top of the valence bands at the zone-boundary point k = (0, 0.5, 1) in the majority spin to the bottom of the conduction bands at a point near k = (0.31, 0.34, 0.92) in the other. The least direct gap within one spin is 2.20 eV, at the zone-boundary point k = (0, 0.5, 1). Here k is in the reciprocal axes of the conventional cell."]}, "run_times": {"this_calculation": ["VASP, MS2 single point, 15 runs (light settings): from 39 s (3 atoms, 64 k-points) to 13 min (12 atoms, 32 k-points, spin-polarised) on 4 vCPUs (AMD EPYC), summing to 56 min.", "VASP, MS2 single point (12 atoms, 64 k-points, spin-polarised, light settings): 6.0 min on 16 vCPUs (Intel Xeon).", "The learned potential PET-OMat, finite-difference Hessian to precondition DFT's relaxation, 4 runs: from 8 s to 10 s (both of those: 3 atoms) on 4 vCPUs (Intel Xeon), summing to 34 s.", "VASP, MS2 relaxation, 3 runs (spin-polarised): from 5.1 min (3 atoms, 338 k-points, 3 steps) to 14 min (3 atoms, 81 k-points, 11 steps) on 16 vCPUs, summing to 29 min.", "VASP, MS2 relaxation (3 atoms, 49 k-points, spin-polarised, 8 steps): 12 min on 4 vCPUs (AMD EPYC).", "VASP, MS2 single point with band energies (3 atoms, 338 k-points, bands at 121 k-points, spin-polarised): 3.7 min on 16 vCPUs (AMD EPYC).", "Together these used 15 vCPU-hours."]}}